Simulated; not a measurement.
{"formula": "Rb2NiMnS4", "space_group": "Fddd", "property": "electric field gradients and quadrupole couplings", "method": {"name": "r²SCAN+rVV10", "program": "our DFT code", "known_error": "In our tests on 74 crystals, none a known magnet or with a U, 83 quadrupole couplings lay typically 10% from the measured ones, but small ones can be far off, and in four salts with nearly degenerate d orbitals Fe's Mössbauer splittings were mostly 1.6 to 3 times too large."}, "notes": ["The gradients are for atoms at rest. Vzz is the tensor's principal value of largest size. A coupling is the size of eQVzz/h, for the isotope's tabulated quadrupole moment Q (Stone, IAEA, INDC(NDS)-0833, 2021).", "The gradient at Ni is less sure than the known error says. In our repeats of gradients over 0.3 × 10²¹ V/m² that passed our other checks, our DFT code's and VASP's sizes differed by over a quarter at 17 of 48 sites of Ni and 12 of 44 of Ir, against 4% of all others.", "The gradients are those of the magnetic state, whose order, uneven filling of the orbitals or slight distortion can give a site a gradient or an asymmetry that the structure's symmetry forbids. Where it makes a site's atoms differ, the largest is given. An NQR line leaves out the hyperfine field of that order, which would split it.", "The remaining notes are on the crystal's structure and ground state.", "Without a U, r²SCAN+rVV10 can turn an insulating sulfide or selenide with moments into a metal, as r²SCAN did GaV₄S₈ in our tests, though most such metals had no gap in HSE06 either.", "r²SCAN+rVV10 can give a metal moments that are too large, or that the real one lacks, and can choose the wrong order."], "caution": "Some of these results are doubtful; see the notes after them.", "values": {"sites": {"Rb": {"Vzz_1e21_V_per_m2": 2.72, "asymmetry": 0.48, "isotope": "87Rb", "quadrupole_coupling_size_MHz": 8.78, "highest_NQR_line_MHz": 4.56}, "Ni": {"Vzz_1e21_V_per_m2": 1.4, "asymmetry": 0.66, "isotope": "61Ni", "quadrupole_coupling_size_MHz": 5.5, "highest_NQR_line_MHz": 2.94}, "Mn": {"Vzz_1e21_V_per_m2": -1.19, "asymmetry": 0.36, "Vzz_axis": "along a", "isotope": "55Mn", "quadrupole_coupling_size_MHz": 9.52, "highest_NQR_line_MHz": 2.79}, "S": {"Vzz_1e21_V_per_m2": -6.55, "asymmetry": 0.26, "isotope": "33S", "quadrupole_coupling_size_MHz": 11.0, "highest_NQR_line_MHz": 5.55}}}, "structure": {"origin_choice": 2, "cell": {"a": 5.416, "b": 12.986, "c": 23.162}, "sites": [["Rb", "16g", 0.125, 0.125, 0.3027], ["Ni", "8a", 0.125, 0.125, 0.125], ["Mn", "8b", 0.125, 0.125, 0.625], ["S", "32h", 0.1223, 0.281, 0.8224]], "relaxed_in": "r²SCAN+rVV10", "starting_structure": "a calculated one from the Alexandria database"}, "ground_state": {"method": "r²SCAN+rVV10", "program": "our DFT code", "energy_above_hull_meV_per_atom": 54, "magnetic_order": "antiferromagnetic"}, "notes_on_the_results": {"notes": ["By Löwdin's projections, Mn's d orbitals hold 5.59 electrons, and dxy + dx²−y² − (dxz + dyz)/2 − dz² is −0.01, with z along the axis of Vzz. These counts move charge from anions to cations, so they compare only between sites with like neighbours, and to about 0.03 electron. A positive imbalance makes Vzz more positive, but uneven p orbitals, which aren't counted, often outweigh it.", "At Rb, Ni and S, a coarser mesh of k-points may change the gradient by up to a quarter, or by 0.04 × 10²¹ V/m² where it is small."]}, "run_times": {"this_property": ["Our DFT code, r²SCAN+rVV10 single point with electric field gradients, 2 runs (16 atoms, spin-polarised): 1.9 min (320 k-points) and 5.8 min (540 k-points) on 16 vCPUs (Intel Xeon).", "Our DFT code, r²SCAN+rVV10 single point (16 atoms, 320 k-points, spin-polarised): 3.2 min on 16 vCPUs (Intel Xeon).", "Together these used 2.9 vCPU-hours."]}}